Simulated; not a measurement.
{"formula": "KSeBr3", "space_group": "P2_1/m", "property": "orbital make-up of the electronic states", "method": {"name": "r²SCAN+rVV10, with Löwdin's projections of the states", "program": "our DFT code", "known_error": "In our tests on 61 crystals, our DFT code and VASP agreed within 0.05 eV on a centre and 1 point on a share nine times in ten, but another choice of orbitals often changes a share by 10 to 60% of itself, and typically moves a centre by 0.1 eV, or by 0.3 for an early metal's d and 0.7 for a metal's p."}, "notes": ["Our DFT code projects the states on free atoms' orbitals, made orthogonal by Löwdin's method, and our own script averages over energy, so counts and shares are approximate.", "A shell's centre is the mean energy of the middle 80% of its filled states, over all its element's atoms, and its marks are the means around their 10% and 90% points. Its count includes its share of the bonds, so a formally empty shell has one too.", "Energies are from the valence-band top, and states are counted down to −17 eV. A shell may have gaps between its marks, so its centre is a mean and needn't be a level. Weight in a distant band can pull a mark far out, and the centre too.", "The shares of the highest filled and the lowest empty state are means over any states that are degenerate with them. Those within 0.3 eV can differ, since a flatter band nearby can outweigh that state.", "The rest of the states lies in shells that aren't named, such as most elements' outer s, or in no orbital, as between the atoms. Most metals' empty p shells aren't projected on, so their neighbours' counts and shares take in part of that weight.", "These states are calculated without spin–orbit coupling, which would split Br 4p and Se 4p.", "The remaining notes are on the crystal's structure and ground state.", "The gap of a halide in r²SCAN+rVV10 is typically 25 to 35% too narrow, by our tests."], "caution": "The crystal's structure or ground state is in some doubt; see the notes after the results.", "values": {"filled_shells": {"K 3p": {"electrons_per_atom": 6.0, "centre_eV": -12.54, "lower_mark_eV": -12.6, "upper_mark_eV": -12.5}, "Se 4p": {"electrons_per_atom": 3.8, "centre_eV": -2.9, "lower_mark_eV": null, "upper_mark_eV": -0.2}, "Br 4p": {"electrons_per_atom": 5.3, "centre_eV": -2.01, "lower_mark_eV": -4.4, "upper_mark_eV": -0.8}}, "shares_within_0.3_eV_of_the_valence_band_top_percent": {"Se 4p": 52, "Br 4p": 46, "the rest": 2}, "shares_within_0.3_eV_of_the_conduction_band_bottom_percent": {"Se 4p": 53, "Br 4p": 39, "the rest": 8}, "shares_of_the_highest_filled_state_percent": {"Br 4p": 50, "Se 4p": 50}, "shares_of_the_lowest_empty_state_percent": {"Se 4p": 54, "Br 4p": 37, "the rest": 9}}, "structure": {"cell": {"a": 5.046, "b": 8.397, "c": 7.52, "beta": 96.14}, "sites": [["K", "2e", 0.2258, 0.25, 0.6572], ["Se", "2a", 0, 0, 0], ["Br", "2e", 0.7363, 0.25, 0.0886], ["Br", "4f", 0.2709, 0.4999, 0.314]], "relaxed_in": "r²SCAN+rVV10", "starting_structure": "a calculated one from the Alexandria database"}, "ground_state": {"method": "r²SCAN+rVV10", "program": "our DFT code", "energy_above_hull_meV_per_atom": 70, "magnetic_order": "none"}, "notes_on_the_results": {"notes": ["Part of Se 4p lies far down, among the s bands, which pull its lower mark down to −7.0 eV, so that isn't given as a value.", "The highest energy at which K 3p holds most of the states is −12.42 eV, and the next band begins 0.10 eV above that.", "The remaining notes are on the crystal's structure and ground state.", "Learned potentials relaxed some other structures of this formula and put them higher, and DFT didn't calculate them, so one may still be lower."]}, "run_times": {"this_property": ["Our DFT code, r²SCAN+rVV10 single point with density of states (10 atoms, 60 k-points, 616-point k-mesh for the density of states): 35 s on 16 vCPUs (Intel Xeon)."]}}